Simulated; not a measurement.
{"title": "On LaCl₃(10-10), one La atom takes 1 SCH₃ in exchange for the surface's halide", "sort": "ligand exchange", "process": "A model of a step in thermal atomic layer etching. Materials and reagents are varied systematically, so this pair needn't be a known or workable etch.", "surface": "LaCl₃(10-10). The reacting atom is one of the top La atoms, chosen for its low coordination. It starts with 8 Cl as neighbours, of which no Cl is terminal.", "notation": "Each energy is that of its equation's right side less the left, so it's negative where energy is released. What isn't in square brackets is a gas.", "series": [{"series": "On chlorides, heavier halides and chlorinated surfaces, a metal atom takes 1 SCH₃ in exchange for the surface's halide", "what_changes": "the surface", "here": "LaCl₃(10-10)"}, {"series": "On LaCl₃(10-10), one La atom takes 1 of an anionic ligand in exchange for the surface's halide", "what_changes": "the ligand", "here": "SCH₃"}, {"series": "On LaCl₃(10-10), one La atom takes one SCH₃ after another", "what_changes": "their number", "here": 1}], "method": {"slab": "The slab was cut from the crystal, at r²SCAN+rVV10's lattice, as a stoichiometric and nonpolar one whose ending the learned potential PET-MAD chose. Both its sides were relaxed in r²SCAN+rVV10 before its lowest atoms were held. For this record DFT relaxed all but the 24 held atoms of the slab's 96 (La₂₄Cl₇₂), in a periodic cell of 14.92 by 15.09 Å at 60° (1.96 nm²) that is 32.5 Å high.", "dft": "Plane-wave PAW DFT in our DFT code, with a cutoff of 570 eV (around which the plane waves fade out), the Γ point alone, Gaussian smearing of 0.02 eV and a dipole correction. Each gas is one molecule in a box, at the same cutoff. Structures were converged on r²SCAN+rVV10's own forces, to 0.03 eV/Å unless a doubt says otherwise, by our optimiser, in which a learned potential only chooses the next point. Each energy is then a single point with a search for lower electronic states, magnetic ones included. The values in HSE06-D3(BJ), rev-vdW-DF2, RPBE and ωB97M-V are such single points on r²SCAN+rVV10's structures, and not those methods' own minima or saddles. RPBE has no dispersion term, so can put a state that dispersion binds, as it does a large adsorbed molecule, far too high.", "search": "Each changed surface was searched with the potential PET-MAD-S 1.6, learned from r²SCAN without spin, with D3(BJ) added, in 144 to 480 relaxations from random starts, short hot dynamics, ligands placed anew and hops of anions. Only forms in which every ligand is whole and bonded to the reacting atom, and no other metal atom has moved by over 1.6 Å, were counted. Those counts include a deeper search, from new starts and with more moves of anions, for the surface without its La atom and 3 Cl. The vacancy was also searched without the limit on moves, which gained 0.1 eV at most. Molecules' shapes and spins were searched with the learned potential OrbMol-v2. DFT relaxed the lowest one or few of each, and its own lowest is given. A lower form may exist.", "crystal": "The bulk crystal is LaCl₃ in the space group P6_3/m, relaxed in r²SCAN+rVV10, with a 4×4×5 mesh of k-points."}, "known_errors": ["This sort missed our check against the temperatures at which chlorosilanes and TiCl₄ begin to etch fluoride powders, which tests only an order. Over 17 cases, the energy of an atom's whole removal from one flat face in r²SCAN+rVV10 put 28 of 38 like pairs (74%) in the measured order, where the mark was 75% and chance gives 50%. Those cases rest on seven slabs, and no other ligand or sort of surface was tested.", "A search with twice the effort and another seed led DFT to a form of one of the changed surfaces over 0.1 eV lower in 11 of 46 repeated cases (by up to 1.33 eV). Those repeats were made without any deeper search. On halides, slabs with 1.5 to 2.1 times the atoms changed 12 cases' energies by 0.076 eV on average (2.1% of their mean size), and by at most 0.22. VASP, on the same structures and where it found the same total moments, changed 26 cases' energies by 0.035 eV on average (1.3% of their mean size), and by at most 0.18. A finer k-mesh changed 24 cases' energies by 0.007 eV on average (0.2% of their mean size), and by at most 0.08.", "With two or more ligands on the atom, one search alone can miss a far lower form. ", "Molecules and crystals passed our check of the changes between like cases, against measured or tabulated enthalpies, which include the vibrations that these energies lack. r²SCAN+rVV10's mean errors, with their shares of the enthalpies' mean size, were 0.17 eV (5%) for 19 sublimations of halides, 0.10 eV (9%) for 13 gaseous dimers and adducts, 0.31 eV (33%) for 9 gas reactions that each exchange two to four F for Cl (half of it from InF₃ alone) and 0.33 eV (35%) for 4 reactions that form gaseous acetylacetonates. In the first two groups its values mostly lie above the enthalpies. On r²SCAN+rVV10's structures the four shares were 4, 8, 50 and 52% in HSE06-D3(BJ); 11, 10, 39 and 46% in rev-vdW-DF2; 43, 42, 41 and 53% in RPBE; 4, 5, 35 and 24% in ωB97M-V.", "Energies are electronic ones, extrapolated to no smearing, with no zero-point, thermal or entropy terms and no spin–orbit coupling. They hold for this slab and coverage, and the slab's size wasn't varied for this case.", "These are differences between minima. No barrier was calculated, nor any decomposition of the ligands, and each gas is the one written molecule, though some would condense or form larger ones."], "values": [{"quantity": "energy to take up the last ligand from its acid", "definition": "[the starting surface] + CH₃SH → [the surface with 1 SCH₃ on its La atom and 1 Cl fewer] + HCl", "eV": {"r²SCAN+rVV10": 0.43, "HSE06-D3(BJ)": 0.28, "rev-vdW-DF2": 0.39, "RPBE": 0.64, "ωB97M-V": 0.45}, "agreement": "The 4 methods with dispersion agree on the sign, and span 0.17 eV, or 40% of r²SCAN+rVV10's value. RPBE, without dispersion, has the same sign as r²SCAN+rVV10."}, {"quantity": "energy for the atom to leave with its ligands", "definition": "[the surface with 1 SCH₃ on its La atom and 1 Cl fewer] → [the surface without its La atom and 3 Cl] + LaCl₂(SCH₃)", "eV": {"r²SCAN+rVV10": 5.36, "HSE06-D3(BJ)": 5.67, "rev-vdW-DF2": 4.96, "RPBE": 2.47, "ωB97M-V": 5.89}, "agreement": "The 4 methods with dispersion agree on the sign, and span 0.93 eV, or 17% of r²SCAN+rVV10's value. RPBE, without dispersion, has the same sign as r²SCAN+rVV10."}, {"quantity": "energy for the atom to leave as its plain halide", "definition": "[the starting surface] → [the surface without its La atom and 3 Cl] + LaCl₃", "eV": {"r²SCAN+rVV10": 4.93, "HSE06-D3(BJ)": 5.1, "rev-vdW-DF2": 4.51, "RPBE": 2.21, "ωB97M-V": 5.44}, "agreement": "The 4 methods with dispersion agree on the sign, and span 0.93 eV, or 19% of r²SCAN+rVV10's value. RPBE, without dispersion, has the same sign as r²SCAN+rVV10."}, {"quantity": "energy of the whole removal from this site", "definition": "[the starting surface] + CH₃SH → [the surface without its La atom and 3 Cl] + LaCl₂(SCH₃) + HCl", "eV": {"r²SCAN+rVV10": 5.79, "HSE06-D3(BJ)": 5.94, "rev-vdW-DF2": 5.34, "RPBE": 3.11, "ωB97M-V": 6.34}, "agreement": "The 4 methods with dispersion agree on the sign, and span 1.00 eV, or 17% of r²SCAN+rVV10's value. RPBE, without dispersion, has the same sign as r²SCAN+rVV10."}, {"quantity": "energy of the whole removal from the bulk crystal", "definition": "[one La atom's share of the bulk crystal] + CH₃SH → LaCl₂(SCH₃) + HCl", "eV": {"r²SCAN+rVV10": 4.35, "HSE06-D3(BJ)": 4.5, "rev-vdW-DF2": 4.02, "RPBE": 2.39, "ωB97M-V": 4.7}, "agreement": "The 4 methods with dispersion agree on the sign, and span 0.68 eV, or 16% of r²SCAN+rVV10's value. RPBE, without dispersion, has the same sign as r²SCAN+rVV10."}], "states": {"about": "All of these are r²SCAN+rVV10's, unless a key names another method. An atom's number is its place in the cell, and a bonded neighbour is any atom within about 1.3 times the sum of the covalent radii. A slab's gap and edges are those of the whole thin slab at its k-points, surface states and underside included, so they aren't the material's own. Where a molecule has no bound empty level, its LUMO is a state of its box. The dipole is the whole cell's, and is positive where its positive end is on top. Numbers differ from state to state. Positions are those of the reacting atom, its ligands and their bonded neighbours, or of the atoms around a vacancy, with the vacuum along +z.", "each": [{"state": "the starting surface", "formula": "La₂₄Cl₇₂", "bonded_neighbours_Å": {"La22": "8 Cl at 2.87 to 3.00"}, "bonds_that_tie_it_to_the_surface_Å": {"La22": [2.87, 2.87, 2.89, 2.93, 2.95, 2.95, 3.0, 3.0]}, "bader_charges_e": {"La22": 2.14}, "gap_eV": {"r²SCAN+rVV10": 4.34, "HSE06-D3(BJ)": 5.71}, "band_edges_from_the_vacuum_eV": {"r²SCAN+rVV10": {"highest_filled": -8.01, "lowest_empty": -3.68}, "HSE06-D3(BJ)": {"highest_filled": -8.57, "lowest_empty": -2.87}}, "dipole_e_Å": -0.01, "positions_Å": "La22 11.19 1.09 16.20; Cl56 10.42 -1.09 14.37; Cl57 13.23 -1.09 16.48; Cl65 12.98 1.09 13.88; Cl75 10.42 3.28 14.37; Cl76 13.23 3.28 16.48; Cl77 8.31 1.09 15.90; Cl85 10.32 -1.09 17.85; Cl89 10.31 3.28 17.85"}, {"state": "the surface with 1 SCH₃ on its La atom and 1 Cl fewer", "formula": "La₂₄CH₃SCl₇₁", "other_starts_relaxed_by_dft_lie_higher_by_eV": [0.05, 0.11, 0.24], "bonded_neighbours_Å": {"La22": "Cl88 2.89, Cl76 2.90, Cl84 2.90, Cl56 2.95, Cl74 2.96, Cl64 2.96, Cl75 3.00, S96 3.00"}, "bonds_that_tie_it_to_the_surface_Å": {"La22": [2.89, 2.9, 2.9, 2.95, 2.96, 2.96, 3.0]}, "ligands'_bonds_to_metal_atoms_Å": ["SCH₃: S96–La14 3.00, S96–La17 2.96, S96–La22 3.00"], "rise_from_its_starting_place_Å": 0.02, "bader_charges_e": {"La22": 2.12, "S96": -0.67, "sum over the ligands": -0.58}, "gap_eV": {"r²SCAN+rVV10": 3.65, "HSE06-D3(BJ)": 4.91}, "band_edges_from_the_vacuum_eV": {"r²SCAN+rVV10": {"highest_filled": -7.16, "lowest_empty": -3.51}, "HSE06-D3(BJ)": {"highest_filled": -7.66, "lowest_empty": -2.75}}, "dipole_e_Å": 0.17, "positions_Å": "La14 11.16 -3.29 16.22; La17 14.97 -1.09 14.08; La22 11.16 1.10 16.22; Cl56 10.43 -1.09 14.39; Cl64 12.97 1.09 13.88; Cl74 10.41 3.29 14.38; Cl75 13.22 3.27 16.49; Cl76 8.29 1.09 15.90; Cl84 10.29 -1.09 17.90; Cl88 10.30 3.30 17.87; S96 13.20 -1.09 16.45; C97 13.96 -1.10 18.10; H98 14.57 -2.00 18.21; H99 13.17 -1.09 18.85; H100 14.60 -0.22 18.20"}, {"state": "CH₃SH", "formula": "CH₄S", "bonded_neighbours_Å": {"H1": "S2 1.34"}, "bader_charges_e": {"H1": -0.06, "S2": 0.02}}, {"state": "HCl", "formula": "HCl", "bonded_neighbours_Å": {"H1": "Cl2 1.28"}, "bader_charges_e": {"H1": 0.29, "Cl2": -0.29}}, {"state": "the surface without its La atom and 3 Cl", "formula": "La₂₃Cl₆₉", "other_starts_relaxed_by_dft_lie_higher_by_eV": [0.01, 0.19, 0.56], "bonded_neighbours_Å": {"Cl55": "La13 2.77, La14 2.88", "Cl73": "La21 2.77, La20 2.88", "Cl63": "La17 2.80, La16 2.80", "Cl85": "La20 2.76, La16 2.98", "Cl81": "La14 2.76, La17 2.98", "La14": "Cl81 2.76, Cl54 2.85, Cl55 2.88, Cl59 2.89, Cl82 2.90, Cl56 2.90, Cl76 2.94", "La20": "Cl85 2.76, Cl61 2.85, Cl73 2.88, Cl84 2.89, Cl68 2.89, Cl70 2.90, Cl69 2.93", "La16": "9 Cl at 2.80 to 3.09"}, "gap_eV": {"r²SCAN+rVV10": 4.16, "HSE06-D3(BJ)": 5.48}, "dipole_e_Å": 0.16, "positions_Å": "La14 18.58 9.74 15.98; La16 22.20 16.32 14.21; La20 18.58 18.67 15.98; Cl55 17.50 12.23 15.02; Cl63 20.38 14.20 14.05; Cl73 17.50 16.18 15.02; Cl81 20.50 11.62 16.61; Cl85 20.50 16.79 16.61"}, {"state": "LaCl₂(SCH₃)", "formula": "LaCH₃SCl₂", "other_starts_relaxed_by_dft_lie_higher_by_eV": [0.02], "bonded_neighbours_Å": {"La1": "Cl3 2.59, Cl2 2.60, S4 2.65, C5 3.16"}, "bader_charges_e": {"La1": 1.99, "Cl2": -0.71, "Cl3": -0.7, "S4": -0.55}, "homo_lumo_gap_eV": {"r²SCAN+rVV10": 3.62, "HSE06-D3(BJ)": 4.07}, "positions_Å": "La1 8.82 9.30 9.02; Cl2 6.52 8.07 9.06; Cl3 8.89 11.77 9.77; S4 10.47 8.60 7.08; C5 9.74 6.93 7.15; H6 10.51 6.20 7.37; H7 9.28 6.69 6.19; H8 8.95 6.82 7.91"}, {"state": "LaCl₃", "formula": "LaCl₃", "bonded_neighbours_Å": {"La1": "Cl3 2.58, Cl4 2.58, Cl2 2.58"}, "bader_charges_e": {"La1": 2.07, "Cl4": -0.69}}]}, "run_times": ["r²SCAN+rVV10 relaxation in our DFT code, with the learned potential PET-MAD choosing the steps, 13 runs (92 to 100 atoms): 38 to 181 s each on 16 vCPUs (AMD EPYC, Intel Xeon).", "r²SCAN+rVV10 single point in our DFT code, with a search for lower electronic states, 13 runs (92 to 100 atoms): 76 to 333 s each on 16 vCPUs (AMD EPYC, Intel Xeon).", "search for low forms with the learned potential PET-MAD and D3(BJ), 5 runs (92 to 100 atoms): 737 to 2,035 s each on 16 vCPUs (AMD EPYC, Intel Xeon).", "search for low forms with the learned potential PET-MAD and D3(BJ) (96 atoms): 1,406 s on 32 vCPUs (AMD EPYC).", "rev-vdW-DF2 single point in our DFT code, with a search for lower electronic states, 4 runs (92 to 100 atoms): 58 to 224 s each on 16 vCPUs (AMD EPYC, Intel Xeon).", "RPBE single point in our DFT code, with a search for lower electronic states, 4 runs (92 to 100 atoms): 40 to 162 s each on 16 vCPUs (AMD EPYC, Intel Xeon).", "HSE06-D3(BJ) single point in our DFT code, with a search for lower electronic states, 3 runs (92 to 96 atoms): 18 to 22 s each on one H200.", "ωB97M-V single point in our DFT code, with a search for lower electronic states, 2 runs (96 to 100 atoms): 46 to 60 s each on one H100.", "HSE06-D3(BJ) single point in our DFT code, with a search for lower electronic states (100 atoms): 20 s on one H100.", "search for a molecule's low forms with the learned potential OrbMol-v2, 4 runs (2 to 8 atoms): 9 to 20 s each on 8 vCPUs (AMD EPYC, Intel Xeon).", "r²SCAN+rVV10 relaxation of a molecule in our DFT code, with the learned potential OrbMol-v2 choosing the steps, 5 runs (2 to 8 atoms): 13 to 38 s each on 16 vCPUs (AMD EPYC, Intel Xeon).", "r²SCAN+rVV10 single point of a molecule in our DFT code, with a search for lower electronic states, 5 runs (2 to 8 atoms): 37 to 69 s each on 8 vCPUs (AMD EPYC).", "rev-vdW-DF2 single point of a molecule in our DFT code, with a search for lower electronic states, 4 runs (2 to 8 atoms): 21 to 48 s each on 8 vCPUs (AMD EPYC, Intel Xeon).", "RPBE single point of a molecule in our DFT code, with a search for lower electronic states, 4 runs (2 to 8 atoms): 9 to 30 s each on 8 vCPUs (AMD EPYC, Intel Xeon).", "HSE06-D3(BJ) single point of a molecule in our DFT code, with a search for lower electronic states, 3 runs (2 to 6 atoms): 17 to 31 s each on 8 vCPUs (AMD EPYC).", "ωB97M-V single point of a molecule in our DFT code, with a search for lower electronic states, 3 runs (2 to 6 atoms): 60 to 85 s each on 8 vCPUs (AMD EPYC).", "ωB97M-V single point in our DFT code, with a search for lower electronic states, 2 runs (92 atoms): 45 to 48 s each on one H200.", "HSE06-D3(BJ) single point of a molecule in our DFT code, with a search for lower electronic states (8 atoms): 13 s on one H100.", "ωB97M-V single point of a molecule in our DFT code, with a search for lower electronic states (8 atoms): 20 s on one H100.", "r²SCAN+rVV10 single point of the bulk crystal in our DFT code, with a search for lower electronic states (8 atoms): 7 s on 16 vCPUs (AMD EPYC).", "rev-vdW-DF2 single point of the bulk crystal in our DFT code, with a search for lower electronic states (8 atoms): 5 s on 16 vCPUs (AMD EPYC).", "RPBE single point of the bulk crystal in our DFT code, with a search for lower electronic states (8 atoms): 5 s on 16 vCPUs (AMD EPYC).", "HSE06-D3(BJ) single point of the bulk crystal in our DFT code, with a search for lower electronic states (8 atoms): 97 s on 16 vCPUs (AMD EPYC).", "ωB97M-V single point of the bulk crystal in our DFT code, with a search for lower electronic states (8 atoms): 18 s on one H200."]}